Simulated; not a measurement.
{"subject": "Segregation of Ti in place of Al to the coincidence interface of NiAl(110) with Si-terminated 3C-SiC(111)", "series": ["Guests in place of Al at the coincidence interface of NiAl(110) with Si-terminated 3C-SiC(111), in which the guest changes", "Ti in place of Al at the interfaces of NiAl (CsCl type), in which the other material or the faces that meet changes"], "method": "Plane-wave PAW r²SCAN, at a cutoff of 480 eV, with no spin–orbit coupling, zero-point energy or entropy. The periodic cell has 232 sites and one guest for every 1.16 nm² of the interface, 8.1 Å from its images. Its size is fixed, and its second interface, whose atoms are held, is 12.2 Å away across the NiAl. The learned potential PET-MAD proposed forms at the interface from 82 starts. r²SCAN relaxed 10 of those forms, mostly the likeliest to be lowest. The perfect crystal, in a cell of 128 sites, was searched likewise. Throughout, the perfect crystal included, the guest replaces one Al atom. It may prefer another sort of site, which isn't compared here. A guest beside a vacancy wasn't tried, and a large one may lie lower there. Nor was it tried on the sites of the SiC or inside that, where it may lie lower. Relaxations ran to 0.015 eV/Å, looser than the program's default, on 3 k-points with a Gaussian smearing of 0.25 eV. Each energy is a single point on 22 k-points, at a smearing of 0.15 eV, with a search for lower electronic states, extrapolated to no smearing. In those the program solves a few k-points and interpolates to the rest, which isn't its default, and the search's trials take a coarser mesh. The other cells' meshes are about as dense. The other methods are such single points on r²SCAN's lowest structures, scaled to their own volume of NiAl: PBEsol (390 eV, lengths × 0.9993) and RPBE (390 eV, lengths × 1.0186). Neighbours are an element's atoms up to 1.25 times as far as its nearest. A segregation energy is a form's energy less that of the guest's lowest form in the perfect crystal, so a negative one means that the interface binds it. Whether the guest would dissolve or precipitate isn't tested.", "known_errors": "In our tests on 6 cases at interfaces, twice the area moved the lowest segregation energy by 0.04 eV on average (8% of the mean size, and at most 0.11 eV), and the change in the work of separation by 0.07 eV on average (8% of the mean size, and at most 0.18 eV). Harder searches on other potentials found a form over 0.05 eV lower, in the bulk or at the interface, in none of 20 random cases, and on the faces in 4 of 20. None of those tests had a compound wire or SiO2. ", "lab_check": "Too few measurements could be compared to pass or fail our segregation energies at interfaces. Against the only one, a loosely measured enthalpy at Al's interface with Al₂O₃, r²SCAN bound the guest too weakly, by 57% of the measured size.", "clean_interface": {"method": "r²SCAN", "surface_cells_of_wire_and_partner": [10, 14], "angle_between_their_shortest_lattice_vectors_deg": 10.9, "wire_strain_percent": 0, "partner_principal_strains_percent": [1.4, -0.6], "wire_thickness_A": 12.2, "partner_thickness_A": 10.4, "wire_atoms_in_a_full_layer": 20, "wire_atoms_added_at_the_interface": 0, "wires_outer_layers": [{"atoms": 20, "spacing_from_the_partners_first_layer_A": 2.3}], "pairs_across_the_interface": {"Al-C": {"shortest_A": 3.08}, "Al-Si": {"shortest_A": 2.46, "within_2.78_A": {"pairs_per_nm2": 5.2, "mean_A": 2.58}}, "Ni-C": {"shortest_A": 2.21, "within_2.4_A": {"pairs_per_nm2": 0.9, "mean_A": 2.21}}, "Ni-Si": {"shortest_A": 2.33, "within_2.82_A": {"pairs_per_nm2": 11.2, "mean_A": 2.45}}}, "work_of_separation_J_m2": 3.04, "work_of_adhesion_against_a_perfect_face_J_m2": 3.04, "work_of_parting_one_layer_within_the_wire_J_m2": 3.46, "found_by": "learned potentials' searches over translations and the number of the wire's formula units, with the lowest forms relaxed in r²SCAN. The orientation and termination were chosen, and the interface was kept sharp."}, "in_the_perfect_crystal": [{"form": "in place of Al", "r²SCAN": {"site_without_the_guest": {"neighbours": "8 Ni at a mean 2.48 Å and 6 Al at a mean 2.86 Å", "Voronoi_volume_A3": 11.7}, "guest_to_neighbours_A": {"Ni": [2.49, 2.49, 2.49, 2.49, 2.49, 2.49, 2.49, 2.49], "Al": [2.88, 2.88, 2.88, 2.88, 2.88, 2.88]}, "guest_Voronoi_volume_A3": 11.9, "largest_move_of_the_host_A": 0.02, "guest_Bader_charge_e": 1.41, "guest_Hirshfeld_moment_muB": 0.0}, "PBEsol": {"guest_Hirshfeld_moment_muB": 0.0}, "RPBE": {"guest_Hirshfeld_moment_muB": 0.0}}], "at_the_interface": [{"form": "in place of Al, 1.2 Å from the plane", "such_places_per_nm2": 0.86, "r²SCAN": {"site_without_the_guest": {"neighbours": "6 Ni at a mean 2.48 Å, 2 Si at a mean 2.85 Å, 4 Al at a mean 2.86 Å and 2 C at a mean 3.42 Å", "Voronoi_volume_A3": 13.2}, "guest_off_that_site_A": 0.36, "guest_to_neighbours_A": {"Ni": [2.42, 2.45, 2.59, 2.59, 2.65, 2.69], "Si": [2.59, 2.77, 3.11], "C": [2.66], "Al": [2.88, 2.94, 3.01, 3.06]}, "guest_Voronoi_volume_A3": 13.6, "largest_move_of_the_host_A": 0.19, "guest_Bader_charge_e": 1.42, "guest_Hirshfeld_moment_muB": 0.0, "segregation_energy_eV": -0.49}, "PBEsol": {"guest_Hirshfeld_moment_muB": 0.0}, "RPBE": {"guest_Hirshfeld_moment_muB": 0.0}}, {"form": "in place of Al, 1.2 Å from the plane", "such_places_per_nm2": 0.86, "r²SCAN": {"site_without_the_guest": {"neighbours": "6 Ni at a mean 2.48 Å, 3 Si at a mean 3.06 Å, 4 Al at a mean 2.82 Å and 1 C at a mean 3.10 Å", "Voronoi_volume_A3": 13.0}, "guest_off_that_site_A": 0.43, "guest_to_neighbours_A": {"Ni": [2.38, 2.47, 2.6, 2.61, 2.63, 2.71], "Si": [2.55, 2.85, 2.89], "C": [2.58], "Al": [2.82, 2.93, 3.02, 3.04]}, "guest_Voronoi_volume_A3": 13.2, "largest_move_of_the_host_A": 0.35, "guest_Bader_charge_e": 1.4, "guest_Hirshfeld_moment_muB": 0.0, "segregation_energy_eV": -0.49}}, {"form": "in place of Al, 1.2 Å from the plane", "such_places_per_nm2": 0.86, "r²SCAN": {"site_without_the_guest": {"neighbours": "6 Ni at a mean 2.49 Å, 4 Al at a mean 2.81 Å, 3 Si at a mean 3.08 Å and 3 C at a mean 3.58 Å", "Voronoi_volume_A3": 13.2}, "guest_off_that_site_A": 0.51, "guest_to_neighbours_A": {"Ni": [2.39, 2.55, 2.59, 2.61, 2.67, 2.67], "Si": [2.58, 2.72, 3.06], "C": [2.6], "Al": [2.8, 2.87, 3.02, 3.12]}, "guest_Voronoi_volume_A3": 13.3, "largest_move_of_the_host_A": 0.42, "guest_Bader_charge_e": 1.38, "guest_Hirshfeld_moment_muB": 0.0, "segregation_energy_eV": -0.4}}, {"form": "in place of Al, 1.2 Å from the plane", "such_places_per_nm2": 0.86, "r²SCAN": {"site_without_the_guest": {"neighbours": "6 Ni at a mean 2.48 Å, 4 Al at a mean 2.81 Å, 3 Si at a mean 3.03 Å and 1 C at a mean 3.08 Å", "Voronoi_volume_A3": 13.0}, "guest_off_that_site_A": 0.4, "guest_to_neighbours_A": {"Ni": [2.43, 2.44, 2.49, 2.59, 2.72, 2.78], "C": [2.61], "Si": [2.64, 2.68, 3.02], "Al": [2.79, 2.94, 2.98, 3.02]}, "guest_Voronoi_volume_A3": 13.3, "largest_move_of_the_host_A": 0.18, "guest_Bader_charge_e": 1.4, "guest_Hirshfeld_moment_muB": 0.0, "segregation_energy_eV": -0.36}}, {"form": "in place of Al, 1.2 Å from the plane", "such_places_per_nm2": 0.86, "r²SCAN": {"site_without_the_guest": {"neighbours": "6 Ni at a mean 2.46 Å, 3 Si at a mean 3.00 Å, 4 Al at a mean 2.86 Å and 3 C at a mean 3.54 Å", "Voronoi_volume_A3": 13.1}, "guest_to_neighbours_A": {"Ni": [2.46, 2.46, 2.51, 2.55, 2.57, 2.62], "Si": [2.67, 2.74, 3.28], "C": [2.85], "Al": [2.88, 2.9, 2.99, 3.04]}, "guest_Voronoi_volume_A3": 13.5, "largest_move_of_the_host_A": 0.13, "guest_Bader_charge_e": 1.42, "guest_Hirshfeld_moment_muB": 0.0, "segregation_energy_eV": -0.3}}, {"form": "in place of Al, 3.2 Å from the plane (the tightest site)", "such_places_per_nm2": 0.86, "r²SCAN": {"site_without_the_guest": {"neighbours": "8 Ni at a mean 2.46 Å and 6 Al at a mean 2.86 Å", "Voronoi_volume_A3": 11.5}, "guest_to_neighbours_A": {"Ni": [2.43, 2.44, 2.45, 2.46, 2.48, 2.49, 2.5, 2.53], "Al": [2.83, 2.86, 2.88, 2.88, 2.91, 2.91]}, "guest_Voronoi_volume_A3": 11.7, "largest_move_of_the_host_A": 0.04, "guest_Bader_charge_e": 1.39, "guest_Hirshfeld_moment_muB": 0.0, "segregation_energy_eV": -0.14}}, {"form": "in place of Al, 0.9 Å from the plane (the roomiest site)", "such_places_per_nm2": 0.86, "r²SCAN": {"site_without_the_guest": {"neighbours": "6 Ni at a mean 2.53 Å, 1 Si at a mean 2.47 Å, 4 Al at a mean 2.86 Å and 3 C at a mean 3.55 Å", "Voronoi_volume_A3": 13.5}, "guest_off_that_site_A": 0.69, "guest_to_neighbours_A": {"Ni": [2.35, 2.37, 2.59, 2.67, 2.77], "Si": [2.49, 2.95, 2.97], "C": [2.63], "Al": [2.79, 2.99, 2.99, 3.25]}, "guest_Voronoi_volume_A3": 13.8, "largest_move_of_the_host_A": 0.44, "guest_Bader_charge_e": 1.4, "guest_Hirshfeld_moment_muB": 0.0, "segregation_energy_eV": 0.21}}], "lowest_form": {"segregation_energy_eV": {"r²SCAN": -0.49, "PBEsol": -0.45, "RPBE": -0.4}, "agreement": "The methods agree on the sign. In r²SCAN, PBEsol and RPBE the interface binds the guest. They span 0.09 eV, or 18% of the largest."}, "cohesion": {"method": "The cell is parted between its two materials by 13 Å of vacuum, with a dipole correction, and relaxed. The change in the work of separation is the guest's energy on the faces less that in its lowest form at the interface (Rice and Wang's measure), so a positive one strengthens it and a negative one embrittles it. This is ideal brittle parting, with no plasticity, and it matters only as far as the guest gathers there. r²SCAN relaxed 3 of the potential's forms on the faces. The two materials stay joined at the cell's second interface.", "lab_check": "This sort missed its lab check, of the sign of a guest's effect on adhesion. With the guest in the lowest form that counted on either face, r²SCAN (in some cases r²SCAN+rVV10) had the right sign in 12 of 13 cases where it lowers a measured adhesion, and in 6 of 11 where it raises one (3 of 11 before we found values on oxides' faces unsound, and stopped counting them). With the guest kept on the wire's face those were 9 of 13 and 9 of 11. Most of the measurements are loose, and a bare face can be far more reactive than a real one.", "doubts": ["Some of these results are doubtful; see the notes after them."], "with_the_guest_on_the_face_of_the_wire": {"form": "in place of Al, 2.0 Å beneath the outermost plane of the face of NiAl", "r²SCAN": {"site_without_the_guest": {"neighbours": "8 Ni at a mean 2.46 Å and 6 Al at a mean 2.89 Å", "Voronoi_volume_A3": 11.5}, "guest_to_neighbours_A": {"Ni": [2.38, 2.38, 2.49, 2.5, 2.5, 2.51, 2.52, 2.53], "Al": [2.88, 2.89, 2.9, 2.9, 2.91, 2.93]}, "guest_Voronoi_volume_A3": 11.8, "largest_move_of_the_host_A": 0.05, "guest_Bader_charge_e": 1.4, "guest_Hirshfeld_moment_muB": 0.0, "change_in_work_function_eV": 0.0, "segregation_energy_eV": -0.24}, "PBEsol": {"guest_Hirshfeld_moment_muB": 0.0}, "RPBE": {"guest_Hirshfeld_moment_muB": 0.0}, "change_in_work_of_separation_eV_per_guest": {"r²SCAN": 0.25, "PBEsol": 0.22, "RPBE": 0.19}, "at_this_coverage": {"r²SCAN": {"J_m2": 0.03, "percent_of_the_clean_work": 1.1}}, "agreement": "The methods agree on the sign. In r²SCAN, PBEsol and RPBE it raises the work of separation of the interface. They span 0.06 eV, or 24% of the largest."}, "with_the_guest_on_the_face_of_the_other_material": {"form": "1.7 Å beyond the outermost plane of the face of SiC, with one Al site left empty on the other face", "r²SCAN": {"site_without_the_guest": {"neighbours": "6 Ni at a mean 2.51 Å and 4 Al at a mean 2.89 Å"}, "guest_to_neighbours_A": {"C": [2.39], "Si": [2.46, 2.48, 2.51]}, "largest_move_of_the_host_A": 0.12, "guest_Bader_charge_e": 1.04, "guest_Hirshfeld_moment_muB": 0.9, "change_in_work_function_eV": -0.95, "segregation_energy_eV": 1.88}, "PBEsol": {"guest_Hirshfeld_moment_muB": 0.65}, "RPBE": {"guest_Hirshfeld_moment_muB": 0.77}, "change_in_work_of_separation_eV_per_guest": {"r²SCAN": 2.37, "PBEsol": 2.3, "RPBE": 1.86}, "at_this_coverage": {"r²SCAN": {"J_m2": 0.33, "percent_of_the_clean_work": 10.8}}, "agreement": "The methods agree on the sign. In r²SCAN, PBEsol and RPBE it raises the work of this parting, which isn't the easiest. They span 0.51 eV, or 22% of the largest."}, "notes_on_the_results": {"doubts": ["In r²SCAN, PBEsol and RPBE, on the faces, the cell without the guest is magnetic, and the guest can change its moments."]}}, "structure": {"about": "The lowest form at the interface, relaxed in r²SCAN, in Å, from the guest outwards. The interface is normal to z.", "cell": [[0.0, 8.099, 0.0], [-14.318, 0.0, 0.0], [-0.861, 0.556, 22.527]], "atoms": "Ti 0.00 0.00 0.00; Ni -1.32 -2.01 -0.25; Ni -1.52 1.91 -0.28; Si 1.22 0.87 2.11; Ni -1.29 -0.01 -2.24; Ni 1.71 1.95 -0.08; Ni 1.68 -2.03 -0.28; C -0.54 0.21 2.60; Ni 1.57 -0.03 -2.18; Si -0.96 -1.60 2.05; Al -2.86 -0.01 -0.31; Al 0.15 2.00 -2.15; Al 0.14 -2.04 -2.22; Al 3.05 -0.05 -0.25; Si -1.92 1.41 2.00; Si 2.07 -2.08 2.01; C 2.50 -0.36 2.74; C 0.42 -2.66 2.78; Al 0.12 4.04 -0.25; C 1.46 2.56 2.82; Al -2.79 -2.02 -2.24; Al -2.80 2.03 -2.29; Al 0.16 0.01 -4.23; Al 3.04 1.99 -2.19; Si 0.08 3.70 2.17; Al 3.02 -2.04 -2.29; C -2.63 -2.10 2.78; C -1.62 3.11 2.77; C -3.63 0.78 2.65; Si -4.00 -1.01 2.07; Si -0.57 0.22 4.58; Ni -4.24 -1.92 -0.16; Si 4.20 0.21 2.16; Ni -1.33 -4.08 -2.22; Ni -4.26 0.05 -2.34; Ni -4.40 2.04 -0.33; Ni -1.30 -2.00 -4.23; Ni -1.28 2.02 -4.25; Ni 4.47 1.96 0.51; Si 3.13 3.11 2.16; Ni 1.60 -4.07 -2.24; Ni 1.58 2.01 -4.22; Al -2.83 -4.06 -0.29; Ni 1.57 -2.03 -4.28; Ni 4.55 -2.10 -0.27; Ni 4.45 -0.08 -2.35; Al 3.06 4.04 -0.31; Al -2.75 0.01 -4.27; Al 3.00 0.01 -4.31; Si 2.48 -0.36 4.63; Si -2.99 -3.82 2.14; Si 0.43 -2.66 4.64; C 0.78 -0.91 5.24; C 3.47 -3.22 2.69; Si 1.45 2.55 4.68; C -0.25 1.95 5.26; C 4.54 1.97 2.72; Al -5.68 0.03 -0.34; Si -4.99 1.95 1.97; C -2.28 -0.33 5.23; Si -2.63 -2.09 4.65; Si -1.62 3.11 4.65; Al 5.83 0.01 -0.31; Al 0.13 -4.05 -4.26; Si -3.65 0.80 4.58; C 2.82 1.39 5.25; Si 5.15 -2.64 2.00; C 5.55 -0.94 2.74; Ni -4.25 -4.04 -2.28; Ni -4.20 -2.00 -4.27; C -1.27 -3.24 5.27; Ni -1.28 0.02 -6.21; Ni -4.19 2.03 -4.32; Al -5.65 -2.00 -2.25; Ni 4.44 -4.01 -2.38; Ni 4.41 2.04 -4.28; Ni 1.58 0.00 -6.29; Al -5.69 2.05 -2.34; Al -2.74 -4.04 -4.28; C -5.68 -1.52 2.79; Ni 4.44 -2.03 -4.33; Al 5.79 2.02 -2.27; C -4.71 3.69 2.71; Al 0.13 -2.01 -6.26; Al 0.15 2.05 -6.28; Si 3.48 -3.23 4.60; Al 2.98 -4.06 -4.32; Al 5.90 -2.01 -2.28; C 3.84 -1.50 5.24; C -3.33 2.54 5.25; C 1.79 -3.80 5.26; Si 4.52 1.97 4.63; Al -5.69 -4.01 -0.33; Si 6.28 2.52 2.04; Al 5.82 4.03 -0.33; Al -5.65 0.01 -4.36; Al -2.73 -2.02 -6.28; Al -2.71 2.04 -6.30; Si -6.08 -3.20 2.09; Si 0.77 -0.91 7.13; Ni -7.02 -1.95 -0.02; Si 5.55 -0.94 4.62; Al 3.01 -2.00 -6.33; Al 2.99 2.04 -6.33; Al 5.85 0.01 -4.39; C -4.33 -2.67 5.26; C -6.70 1.35 2.66; Si -7.05 -0.44 2.08; Si -0.26 1.96 7.17; Ni 7.16 2.09 -0.27; C -5.35 0.24 5.23; Si -2.30 -0.33 7.14; Si -5.70 -1.51 4.65; Si -4.70 3.69 4.61; Ni -4.16 0.03 -6.32; Ni 7.23 0.06 -2.35; Ni -1.28 -4.03 -6.32; Ni 1.56 -4.02 -6.34; Ni 4.43 0.00 -6.42; Si 2.81 1.39 7.14; C 5.89 0.81 5.21; C 1.11 0.81 7.79; C -0.94 -1.48 7.75; Si -1.28 -3.24 7.15; C 6.53 -3.82 2.68; C 4.85 3.71 5.21; Al -5.60 -4.03 -4.34; C -1.96 1.40 7.82; Al 0.13 0.05 -8.22; Si 3.84 -1.50 7.13; Si -6.72 1.38 4.58; Si 1.79 -3.80 7.14; Si -3.33 2.55 7.15; C 2.13 -2.05 7.75; Al 5.85 -4.04 -4.38; Ni -4.14 -4.06 -6.34; C 0.09 3.72 7.76; Ni 7.23 -4.06 -2.35; Ni -1.25 -1.99 -8.30; Al -2.67 0.00 -8.24; Ni 1.56 -1.94 -8.30; Al -5.58 -2.01 -6.36; Ni -1.30 2.04 -8.36; Ni 7.25 2.05 -4.36; Ni 7.28 -2.03 -4.32; Al -5.59 2.03 -6.37; Ni 4.42 -4.02 -6.35; C -3.99 -0.91 7.76; Si -4.35 -2.66 7.15; Ni 1.52 2.11 -8.39; C 4.18 0.25 7.75; C -6.40 3.12 5.21; Si 6.55 -3.82 4.59; Al 5.83 2.03 -6.39; Al 2.98 0.07 -8.38; C 3.16 3.14 7.72; C 6.91 -2.09 5.24; Al 5.90 -2.00 -6.39; Si -5.37 0.24 7.12; C -2.98 -3.81 7.77; Al 0.12 -4.00 -8.34; Si 5.88 0.82 7.11; Si 4.85 3.72 7.10; C -5.04 1.98 7.76; Ni -4.10 1.98 -8.36; Ni -4.07 -2.05 -8.40; Al -2.67 -4.06 -8.34; C 5.20 -2.64 7.73; Ni 4.46 -1.98 -8.39; Al 2.98 -3.98 -8.34; Ni 7.29 0.03 -6.45; Ni 4.38 2.08 -8.45; Si -0.95 -1.49 9.63; Si 1.12 0.82 9.71; Si -1.97 1.39 9.75; Si -6.40 3.13 7.11; Al -5.53 -0.02 -8.43; Si 2.15 -2.09 9.64; C 6.21 2.56 7.72; Ni -1.24 0.02 -10.16; Al 5.88 0.03 -8.49; Ni 1.36 0.09 -10.24; C -6.05 -3.24 7.74; Si 0.11 3.75 9.66; C -0.60 0.23 10.39; C -7.08 -0.32 7.73; Si -7.41 -2.08 7.13; Ni 7.30 -4.05 -6.37; Si -4.05 -0.89 9.66; Al 0.18 -1.94 -10.33; Si 4.19 0.24 9.65; Al 0.09 2.12 -10.36; Si 3.16 3.16 9.60; C 0.43 -2.62 10.28; C 1.48 2.58 10.20; C 2.50 -0.34 10.33; Si -3.00 -3.79 9.66; Al -5.54 -4.07 -8.36; C -2.65 -2.06 10.30; Al -2.58 -2.10 -10.32; C -1.61 3.17 10.32; Al 3.02 -1.87 -10.34; Ni -3.84 -0.04 -10.27; Al 5.88 -4.02 -8.38; Al -2.68 2.01 -10.48; Al 2.87 2.17 -10.39; C -3.71 0.85 10.35; Ni 1.54 -3.82 -10.28; Si -5.07 1.98 9.66; Si 5.20 -2.67 9.63; Ni -1.25 -4.03 -10.46; C 3.51 -3.22 10.22; Ni 4.33 0.12 -10.45; Ni 7.30 2.02 -8.41; C 4.50 1.99 10.24; Ni 7.38 -2.02 -8.47; C 5.54 -0.90 10.23; Si 6.20 2.57 9.61; C -5.74 -1.48 10.18; Ni -4.07 -4.23 -10.28; Si -6.07 -3.24 9.65; Ni 4.40 -3.91 -10.29; C -4.69 3.71 10.29; Al -5.41 -2.12 -10.42; Si -7.09 -0.32 9.63; Al -5.56 1.96 -10.42; Al 5.80 2.11 -10.42; Al 5.95 -2.02 -10.40; C -6.78 1.43 10.30; Ni 7.49 -0.07 -10.46; C 6.56 4.29 10.23; Ni 7.37 -4.14 -10.29"}, "run_times": ["relaxations with the learned potential PET-MAD, which propose the guest's sites, 3 runs (128 to 232 atoms): 47 to 353 s each on 16 vCPUs (AMD EPYC).", "r²SCAN relaxation, 14 runs (128 to 232 atoms): 86 to 663 s each on 8 vCPUs (AMD EPYC, Intel Xeon).", "r²SCAN single point, with a search for lower electronic states, in the DFT code, 3 runs (128 to 232 atoms): 30 to 196 s each on one H200.", "r²SCAN single point, with a search for lower electronic states, in the DFT code, 7 runs (128 to 232 atoms): 33 to 151 s each on one H100.", "PBEsol stresses of the perfect crystal, for its lattice, in the DFT code (2 atoms): 5 s on 16 vCPUs (AMD EPYC).", "PBEsol single point, with a search for lower electronic states, in the DFT code (128 atoms): 172 s on 16 vCPUs (Intel Xeon).", "PBEsol single point, with a search for lower electronic states, in the DFT code, 3 runs (128 to 232 atoms): 18 to 26 s each on one H200.", "RPBE stresses of the perfect crystal, for its lattice, in the DFT code (2 atoms): 7 s on 16 vCPUs (AMD EPYC).", "RPBE single point, with a search for lower electronic states, in the DFT code (128 atoms): 375 s on 16 vCPUs (Intel Xeon Platinum 8259CL).", "RPBE single point, with a search for lower electronic states, in the DFT code, 3 runs (128 to 232 atoms): 18 to 26 s each on one H200.", "r²SCAN single point, with a search for lower electronic states, in the DFT code, 8 runs (232 atoms): 614 to 1,168 s each on 16 vCPUs (AMD EPYC, Intel Xeon).", "PBEsol single point, with a search for lower electronic states, in the DFT code, 4 runs (232 atoms): 29 to 57 s each on one H100.", "RPBE single point, with a search for lower electronic states, in the DFT code, 4 runs (232 atoms): 27 to 84 s each on one H100.", "r²SCAN relaxation, 2 runs (232 atoms): 18 to 28 s each on one H200.", "r²SCAN relaxation, 3 runs (232 atoms): 1,139 to 1,480 s each on 16 vCPUs (AMD EPYC 9755, Intel Xeon 6975P-C, Intel Xeon Platinum 8488C).", "r²SCAN relaxation, 4 runs (232 atoms): 22 to 41 s each on one H100."]}